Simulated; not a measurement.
{"formula": "ScSnTe3", "space_group": "P2_1/m", "property": "Mössbauer parameters", "of": {"nucleus": "119Sn"}, "method": {"name": "r²SCAN+rVV10", "program": "dft", "known_error": "In our tests its isomer shifts missed 27 measured ones by 0.12 mm/s on average, and its splittings were typically a quarter off, and too large for tin(II)."}, "notes": ["The parameters are for atoms at rest. Velocities are for the γ ray of 23.87 keV. The splitting has the sign of eQVzz, for the excited level's tabulated quadrupole moment Q of −132 mb (Stone, IAEA, INDC(NDS)-0833, 2021).", "The isomer shift is against CaSnO₃ or SnO₂, from the density at the nucleus by a straight line that is fitted to the measured shifts of 27 sites. How well it ranks similar crystals hasn't been tested.", "Spin–orbit coupling is left out, which can move the gradients at and beside Sn and Te. In our tests it moved some heavy elements' by next to nothing, and Bi's in Bi₂Se₃ by over half."], "structure": {"cell": {"a": 7.275, "b": 4.24, "c": 10.351, "beta": 99.77}, "sites": [["Sc", "2e", 0.1247, 0.25, 0.1431], ["Sn", "2e", 0.2839, 0.25, 0.5282], ["Te", "2e", 0.513, 0.25, 0.3054], ["Te", "2e", 0.7521, 0.25, 0.0079], ["Te", "2e", 0.9526, 0.25, 0.6655]], "relaxed_in": "r²SCAN+rVV10", "starting_structure": "a calculated one from the Alexandria database"}, "values": {"sites": {"Sn": {"isomer_shift_mm_per_s": 2.89, "quadrupole_splitting_mm_per_s": 0.34, "Vzz_1e21_V_per_m2": -4.05, "asymmetry": 0.33, "Vzz_axis": "towards a neighbouring Te"}}}, "ground_state": {"method": "r²SCAN+rVV10", "program": "dft", "energy_above_hull_meV_per_atom": 76, "magnetic_order": "none"}, "notes_on_the_results": {"notes": ["By Löwdin's projections, Sn's valence shell holds 1.70 s and 2.08 p electrons, of which the p orbital along the axis of Vzz holds 0.72 electrons, and the two across it 0.68 each on average. These counts move charge from anions to cations, so they compare only between sites with like neighbours, and to about 0.03 electron. In our tests an imbalance of under 0.2 electron followed the gradient poorly. In a few test crystals an s electron was worth about +3.6 mm/s of shift, and a p electron −0.4."]}, "run_times": {"this_property": ["r²SCAN+rVV10 single point with electric field gradients, 2 runs (10 atoms): 48 s (594 k-points) and 81 s (1,232 k-points) on 16 vCPUs (Intel Xeon).", "r²SCAN+rVV10 single point (10 atoms, 294 k-points): 39 s on 16 vCPUs (Intel Xeon).", "Together these used 45 vCPU-minutes."]}}